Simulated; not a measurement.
{"formula": "Sr2Mn3O8", "space_group": "C2/m", "property": "a calculation that gave no result", "of": {"calculation": "magnetocrystalline anisotropy", "settings": {"functional": "r2SCAN", "self-consistent": false}}, "method": {"name": "magnetocrystalline anisotropy, for the crystal as relaxed in r²SCAN+U (U = 1.7 eV on Mn)", "program": "dft"}, "notes": ["The remaining notes are on the crystal's structure and ground state.", "In our tests on oxides, the gap in r²SCAN with a U missed measured ones by 0.5 eV on average, and was about as often too wide as too narrow.", "r²SCAN+U can choose the wrong magnetic order, or give one to a crystal that really has none."], "structure": {"cell": {"a": 11.607, "b": 5.912, "c": 5.023, "beta": 109.32}, "sites": [["Sr", "4i", 0.2769, 0, 0.8282], ["Mn", "2a", 0, 0, 0], ["Mn", "4h", 0, 0.2578, 0.5], ["O", "4i", 0.0915, 0, 0.3971], ["O", "4i", 0.4006, 0, 0.5274], ["O", "8j", 0.0928, 0.2198, 0.8845]], "relaxed_in": "r²SCAN+U (U = 1.7 eV on Mn)", "starting_structure": "a calculated one from the Alexandria database"}, "ground_state": {"method": "r²SCAN+U", "program": "dft", "energy_above_hull_meV_per_atom": 17, "magnetic_order": "antiferromagnetic"}, "notes_on_the_results": {"notes": ["The anisotropy is not settled, since the spins' response to spin–orbit coupling comes out unstable. An unstable response may be the method's fault, or the calculated collinear order may be no minimum."]}, "run_times": {"this_calculation": ["r²SCAN single point with force-theorem magnetic anisotropy, stopped by an error, 3 runs (26 atoms, 32 k-points, spin-polarised): 41 to 72 s each on 16 vCPUs (AMD EPYC), summing to 2.7 min."]}}